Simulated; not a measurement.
{"film": "amorphous La₂Si₂O₇", "guest": "Li", "method": "Plane-wave PAW DFT in our DFT code, at Γ, in fixed periodic cells with one added atom of the guest. Many starts were proposed by a learned potential, and r²SCAN found every structure here, with a cutoff of 330 eV, coarse grids and a held total spin. Energies are single points at those structures, with a free spin and the program's search for lower electronic states, in r²SCAN, r²SCAN+rVV10 and PBEsol at 570 eV, and in HSE06 and DD-PBE0 at 510 eV. (The cutoffs are smooth, and the program's warnings quote their upper ends, 10% higher.) Another method may prefer another site, spin or path than r²SCAN's. DD-PBE0 is PBE0 with 1/ε∞ of exact exchange, here 0.31. A full shell with a wide gap was tested for a magnetic state only in r²SCAN. There is no spin–orbit coupling, and no thermal or zero-point term. A cell's highest filled and lowest empty Kohn–Sham levels are given where they lie at the guest, shifted for its images, which can put them outside the gap.", "cells": "The film is modelled by 6 periodic cells, with no surface, which were chosen from 8 for a low energy, a wide gap and few dangling bonds. First the learned potential PET-MAD-S 1.6 quenched them from the melt at a median rate of about 70 K/ps, with springs to keep hot anions from pairing. r²SCAN, in an earlier build of our DFT code, then aged each by keeping whichever of over 100 local disturbances lowered it, and r²SCAN+rVV10 relaxed it to zero stress. This record uses 2 of them.", "check_against_measurements": "We found no measured energy of solution or charge level to check these against. Ten ions' bonds in silica, two silicate glasses and As₂Se₃ were a mean of 3.7% from those in X-ray absorption, and mostly too long, which missed our mark of 3%. The measured ions have compensating charges nearby, which these lack, and six are in a glass of another composition.", "known_errors": "Cells scatter by a median 0.14 eV, and in 10 trials another seed's first search moved the stablest energy by a mean of 0.15 eV (each about 6% of a typical one), and at worst by 0.65 eV. In cells four times as large, 9 energies at charge +1 moved by a mean of 0.02 eV (about 1%), 16 at +2 by 0.10 eV (2%), and 10 at higher charges by 0.25 eV (5%), and at worst by 0.53 eV. About a tenth of charged sites have a potential that is centred away from the guest, and can be further off. VASP's r²SCAN, at the same structures, differed from 21 energies of solution by a mean of 0.04 eV (1.5%). A search twice as hard found a site over 0.1 eV lower for 16 of 81 charges, and ended that much higher for 3. Real films have rarer and deeper sites, and other defects, than a few small cells do, and their density may differ.", "film_alone": {"atoms_in_a_cell": {"La": 20, "O": 70, "Si": 20}, "density_g_per_cm3": 4.71, "r²SCAN_permittivity_at_Γ_as_a_median_of_three_cells": {"static": 13.55, "optical": 3.24}, "gap_at_Γ_eV": {"r²SCAN": 4.78, "r²SCAN+rVV10": 4.72, "PBEsol": 4.19, "HSE06": 6.01, "DD-PBE0": 7.32}}, "definitions": "An energy of solution is that of moving one atom from its own crystal (bcc Li, relaxed in each semilocal method on a dense mesh), or from the vacuum, to the lowest site found in a cell. Any electrons go to or from the middle of that method's gap. A real contact sets another Fermi level, and each eV higher adds the charge × 1 eV, so a negative energy needn't mean that the metal dissolves. A charge is the whole cell's, and needn't be the guest's oxidation state. Its images are corrected by Kumagai and Oba's scheme. Charges from 0 to +1 were tried. A learned potential relaxed over 100 starts in a cell, in its voids and its bonds, and at each charge r²SCAN relaxed the lowest few and some others. The guest replaces no atom, so a slow reaction with the film could end lower. A charge has values only if r²SCAN leaves no loose electron, hole or spin in the film in at least half of the cells, though the film's own bonds may take up or give a pair of electrons. A level under 0 or over the gap lies in a band. Two of the film's atoms count as bonded up to 0.33 Å over their covalent radii's sum, unless both are Si, Ge, B or P and they share two or more N, O or C neighbours. A bond is listed as broken or made only if their distance also changes by over 0.5 Å, and a metal's contacts with metals, Si or Ge aren't listed.", "stablest_charge_at_mid-gap": {"r²SCAN": "+1", "r²SCAN+rVV10": "+1", "PBEsol": "+1", "HSE06": "+1", "DD-PBE0": "+1"}, "its_mean_energy_of_solution_eV": {"from_its_crystal": {"r²SCAN": -2.46, "r²SCAN+rVV10": -2.54, "PBEsol": -2.33}, "from_the_free_atom": {"r²SCAN": -4.03, "r²SCAN+rVV10": -4.17, "PBEsol": -4.01, "HSE06": -4.05, "DD-PBE0": -4.17}}, "references'_moments_μB": {"the_free_atom": 1.0}, "methods_agree_on": {"the_sign_from_its_crystal": true, "the_sign_from_the_free_atom": true}, "by_charge": {"+1": {"mean_from_its_crystal_eV": {"r²SCAN": -2.46, "r²SCAN+rVV10": -2.54, "PBEsol": -2.33}, "mean_from_the_free_atom_eV": {"r²SCAN": -4.03, "r²SCAN+rVV10": -4.17, "PBEsol": -4.01, "HSE06": -4.05, "DD-PBE0": -4.17}, "r²SCAN_lowest_sites": {"cell 1": {"from_its_crystal_eV": -2.44, "charge_correction_in_that_eV": 0.11, "film's_bonds_changed": "none", "neighbours_Å": "O 1.93, O 1.98, O 2.00, O 2.06", "guest's_Bader_charge_e": 0.9, "cell's_moment_μB": 0, "atoms_within_3.6_Å_of_the_guest_xyz": "O 1.60 -1.00 -0.42; O -0.09 1.93 -0.40; O -0.66 -0.29 1.87; O -1.47 0.03 -1.44; Si -1.16 1.63 -1.56; O 1.37 2.02 1.84; Si 2.11 -1.07 -1.98; La 1.54 -2.12 1.83; Si -1.52 -1.53 2.42; La -0.85 2.13 2.44; O 1.04 -1.02 -3.21; O -0.84 -2.87 1.86"}, "cell 2": {"from_its_crystal_eV": -2.47, "charge_correction_in_that_eV": 0.13, "film's_bonds_changed": {"broken": {"La–O": 7}, "made": {"La–O": 6}}, "neighbours_Å": "O 1.82, O 1.88, O 1.89, O 2.24", "guest's_Bader_charge_e": 0.89, "cell's_moment_μB": 0, "atoms_within_3.6_Å_of_the_guest_xyz": "O -1.53 -0.27 0.94; O -0.16 0.29 -1.85; O 1.08 -1.31 0.83; O -0.47 2.19 -0.19; Si -0.39 1.93 -1.79; O 2.23 0.98 1.16; Si 2.55 -0.61 0.89; Si 0.76 -0.56 -2.89; Si -2.29 -1.70 1.13; La -0.09 -0.59 3.03; O -1.37 -2.89 0.51; La -2.40 1.96 1.23; O 1.32 -1.99 -2.41; O 3.41 -0.98 -0.45"}}}}, "charges_with_no_value": {"0": "In r²SCAN an electron lies in the film, away from the guest, in most or all of the cells."}, "doubts": ["Some of these results are doubtful; see the notes after them."], "notes_on_the_results": {"doubts": ["At charge +1 in cell 2, the film ends 0.11 eV lower in r²SCAN once the guest is taken out again, and that gain isn't counted."]}, "run_times": ["the guest's starting places, by geometry alone, 2 runs: 10 to 15 s each on 4 vCPUs (AMD EPYC).", "relaxations with a learned potential, and not DFT, 8 runs (111 atoms): 7 to 39 s each on one shared H100.", "relaxations at each charge, in r²SCAN at the searches' cutoff, in our DFT code, 2 runs (111 atoms): 980 to 983 s each on 8 vCPUs (AMD EPYC).", "single points in r²SCAN, then r²SCAN+rVV10, then PBEsol, with the search for lower states, in our DFT code, 4 runs (110 to 111 atoms): 94 to 154 s each on 8 vCPUs (AMD EPYC, Intel Xeon).", "single points in HSE06, then DD-PBE0, with the search for lower states, in our DFT code, 2 runs (110 atoms): 14 to 22 s each on one H200.", "single points in HSE06, then DD-PBE0, with the search for lower states, in our DFT code, 2 runs (111 atoms): 217 to 392 s each on 16 vCPUs (Intel Xeon).", "relaxations of the film with the guest taken out, in r²SCAN at the searches' cutoff, in our DFT code, 2 runs (110 atoms): 111 to 240 s each on 4 vCPUs (Intel Xeon).", "relaxations at each charge, in r²SCAN at the searches' cutoff, in our DFT code: 3 s on 4 vCPUs (Intel Xeon).", "single points in r²SCAN, with the search for lower states, in our DFT code (110 atoms): 112 s on 8 vCPUs (AMD EPYC 9755).", "the free atom in r²SCAN, in our DFT code (1 atoms): 29 s on 8 vCPUs (AMD EPYC).", "the free atom in r²SCAN+rVV10, in our DFT code (1 atoms): 35 s on 8 vCPUs (AMD EPYC).", "the free atom in PBEsol, in our DFT code (1 atoms): 17 s on 8 vCPUs (AMD EPYC).", "the free atom in HSE06, in our DFT code (1 atoms): 22 s on 8 vCPUs (AMD EPYC).", "the free atom in DD-PBE0, in our DFT code (1 atoms): 28 s on 8 vCPUs (AMD EPYC).", "the guest's own crystal, relaxed in r²SCAN, in our DFT code (1 atoms): 8 s on 8 vCPUs (AMD EPYC).", "the guest's own crystal, relaxed in r²SCAN+rVV10, in our DFT code (1 atoms): 10 s on 8 vCPUs (AMD EPYC).", "the guest's own crystal, relaxed in PBEsol, in our DFT code (1 atoms): 7 s on 8 vCPUs (AMD EPYC)."]}